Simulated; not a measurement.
{"formula": "Gd2MgIrO6", "space_group": "P2_1/c", "property": "infrared spectrum", "method": {"name": "PBEsol+U (U = 2.5 eV on Ir), from the harmonic vibrations at Γ and the Born charges", "program": "dft", "known_error": "In our tests of r²SCAN on 200 measured infrared and Raman lines of 41 crystals, half of the frequencies were within 1.6% and nine in ten within 7%, soft ones worst, but no intensity was compared with a measurement; none of those tests was on a magnet or was in PBEsol+U."}, "notes": ["By symmetry, the optical modes are 12Ag + 12Bg, seen in Raman spectra alone; and 17Au + 16Bu, seen in infrared spectra alone.", "Only a few kinds of bond are examined in naming a mode's motion, so it may also stretch others.", "The lines are at their harmonic, transverse frequencies. Stability away from Γ wasn't calculated. Intensities are areas, averaged over directions and for a mole of the formula as it's written. A relative one has the largest as 100, and is null where symmetry forbids the line. Brackets give the direction of the field that is absorbed. Only the main shares of the kinetic energy are given.", "The remaining notes are on the crystal's structure and ground state.", "The ground state's two gaps alone don't show whether spin–orbit coupling has inverted the bands.", "The magnetic orders were compared without spin–orbit coupling, which is strong on Ir, and can change which is lowest.", "r²SCAN can choose the wrong magnetic order, or give one to a crystal that really has none."], "caution": "Some of these results are doubtful; see the notes after them.", "structure": {"cell": {"a": 5.354, "b": 5.706, "c": 9.354, "beta": 125.04}, "sites": [["Gd", "4e", 0.2704, 0.0707, 0.7475], ["Mg", "2a", 0, 0, 0], ["Ir", "2d", 0.5, 0, 0.5], ["O", "4e", 0.1426, 0.0354, 0.2529], ["O", "4e", 0.2466, 0.6988, 0.0569], ["O", "4e", 0.3719, 0.2024, 0.0562]], "relaxed_in": "r²SCAN", "starting_structure": "a calculated one from the Materials Project"}, "values": {"infrared_active_lines": 33, "strongest_line_cm-1": 441, "its_intensity_km_per_mol": 1001, "total_intensity_km_per_mol": 8009, "highest_polar_longitudinal_frequency_cm-1": 651, "lines": [{"frequency_cm-1": 69, "symmetry": "Au (∥ b)", "relative_intensity": 0, "raman_active": false, "kinetic_energy": "Gd 71%, Ir 17%"}, {"frequency_cm-1": 95, "symmetry": "Bg", "relative_intensity": null, "raman_active": true, "kinetic_energy": "Gd 96%"}, {"frequency_cm-1": 99, "symmetry": "Ag", "relative_intensity": null, "raman_active": true, "kinetic_energy": "Gd 95%"}, {"frequency_cm-1": 110, "symmetry": "Au (∥ b)", "relative_intensity": 0, "raman_active": false, "kinetic_energy": "Gd 82%"}, {"frequency_cm-1": 116, "symmetry": "Bu (⊥ b)", "relative_intensity": 7, "raman_active": false, "kinetic_energy": "Ir 46%, Gd 41%"}, {"frequency_cm-1": 117, "symmetry": "Ag", "relative_intensity": null, "raman_active": true, "kinetic_energy": "Gd 94%"}, {"frequency_cm-1": 120, "symmetry": "Bg", "relative_intensity": null, "raman_active": true, "kinetic_energy": "Gd 77%, O 23%"}, {"frequency_cm-1": 129, "symmetry": "Ag", "relative_intensity": null, "raman_active": true, "kinetic_energy": "Gd 91%"}, {"frequency_cm-1": 135, "symmetry": "Au (∥ b)", "relative_intensity": 2, "raman_active": false, "kinetic_energy": "Ir 52%, Gd 30%"}, {"frequency_cm-1": 137, "symmetry": "Bu (⊥ b)", "relative_intensity": 24, "raman_active": false, "kinetic_energy": "Ir 46%, Gd 44%"}, {"frequency_cm-1": 143, "symmetry": "Bu (⊥ b)", "relative_intensity": 26, "raman_active": false, "kinetic_energy": "Gd 46%, Ir 42%"}, {"frequency_cm-1": 146, "symmetry": "Bu (⊥ b)", "relative_intensity": 9, "raman_active": false, "kinetic_energy": "Gd 53%, Ir 23%"}, {"frequency_cm-1": 150, "symmetry": "Au (∥ b)", "relative_intensity": 1, "raman_active": false, "kinetic_energy": "Ir 86%"}, {"frequency_cm-1": 157, "symmetry": "Bg", "relative_intensity": null, "raman_active": true, "kinetic_energy": "Gd 99%"}, {"frequency_cm-1": 165, "symmetry": "Au (∥ b)", "relative_intensity": 21, "raman_active": false, "kinetic_energy": "Gd 49%, Ir 41%"}, {"frequency_cm-1": 230, "symmetry": "Bg", "relative_intensity": null, "raman_active": true, "kinetic_energy": "O 85%, Gd 15%"}, {"frequency_cm-1": 241, "symmetry": "Ag", "relative_intensity": null, "raman_active": true, "kinetic_energy": "O 92%"}, {"frequency_cm-1": 251, "symmetry": "Au (∥ b)", "relative_intensity": 0, "raman_active": false, "kinetic_energy": "O 88%"}, {"frequency_cm-1": 259, "symmetry": "Ag", "relative_intensity": null, "raman_active": true, "kinetic_energy": "O 94%"}, {"frequency_cm-1": 279, "symmetry": "Bg", "relative_intensity": null, "raman_active": true, "kinetic_energy": "O 99%"}, {"frequency_cm-1": 280, "symmetry": "Bu (⊥ b)", "relative_intensity": 42, "raman_active": false, "kinetic_energy": "O 81%, Ir 16%"}, {"frequency_cm-1": 287, "symmetry": "Au (∥ b)", "relative_intensity": 35, "raman_active": false, "kinetic_energy": "O 53%, Mg 42%"}, {"frequency_cm-1": 297, "symmetry": "Bu (⊥ b)", "relative_intensity": 29, "raman_active": false, "kinetic_energy": "O 83%, Ir 16%"}, {"frequency_cm-1": 300, "symmetry": "Ag", "relative_intensity": null, "raman_active": true, "kinetic_energy": "O 99%"}, {"frequency_cm-1": 302, "symmetry": "Au (∥ b)", "relative_intensity": 2, "raman_active": false, "kinetic_energy": "O 73%, Mg 26%"}, {"frequency_cm-1": 311, "symmetry": "Bu (⊥ b)", "relative_intensity": 5, "raman_active": false, "kinetic_energy": "Mg 82%", "motion": "stretches Mg–O"}, {"frequency_cm-1": 322, "symmetry": "Bg", "relative_intensity": null, "raman_active": true, "kinetic_energy": "O 96%"}, {"frequency_cm-1": 330, "symmetry": "Bu (⊥ b)", "relative_intensity": 12, "raman_active": false, "kinetic_energy": "O 59%, Mg 33%"}, {"frequency_cm-1": 331, "symmetry": "Au (∥ b)", "relative_intensity": 11, "raman_active": false, "kinetic_energy": "Mg 46%, O 38%"}, {"frequency_cm-1": 351, "symmetry": "Bu (⊥ b)", "relative_intensity": 23, "raman_active": false, "kinetic_energy": "Mg 68%, O 27%"}, {"frequency_cm-1": 351, "symmetry": "Au (∥ b)", "relative_intensity": 7, "raman_active": false, "kinetic_energy": "Mg 58%, O 31%"}, {"frequency_cm-1": 374, "symmetry": "Ag", "relative_intensity": null, "raman_active": true, "kinetic_energy": "O 98%"}, {"frequency_cm-1": 381, "symmetry": "Au (∥ b)", "relative_intensity": 78, "raman_active": false, "kinetic_energy": "Mg 54%, O 43%"}, {"frequency_cm-1": 386, "symmetry": "Bg", "relative_intensity": null, "raman_active": true, "kinetic_energy": "O 94%"}, {"frequency_cm-1": 393, "symmetry": "Ag", "relative_intensity": null, "raman_active": true, "kinetic_energy": "O 99%"}, {"frequency_cm-1": 394, "symmetry": "Au (∥ b)", "relative_intensity": 11, "raman_active": false, "kinetic_energy": "O 78%, Mg 18%"}, {"frequency_cm-1": 404, "symmetry": "Bu (⊥ b)", "relative_intensity": 7, "raman_active": false, "kinetic_energy": "Mg 68%, O 26%", "motion": "stretches Mg–O"}, {"frequency_cm-1": 413, "symmetry": "Bu (⊥ b)", "relative_intensity": 63, "raman_active": false, "kinetic_energy": "O 85%"}, {"frequency_cm-1": 418, "symmetry": "Ag", "relative_intensity": null, "raman_active": true, "kinetic_energy": "O 99%"}, {"frequency_cm-1": 420, "symmetry": "Bg", "relative_intensity": null, "raman_active": true, "kinetic_energy": "O 98%"}, {"frequency_cm-1": 441, "symmetry": "Bu (⊥ b)", "relative_intensity": 100, "raman_active": false, "kinetic_energy": "O 83%"}, {"frequency_cm-1": 443, "symmetry": "Au (∥ b)", "relative_intensity": 9, "raman_active": false, "kinetic_energy": "O 90%"}, {"frequency_cm-1": 465, "symmetry": "Bg", "relative_intensity": null, "raman_active": true, "kinetic_energy": "O 100%"}, {"frequency_cm-1": 480, "symmetry": "Au (∥ b)", "relative_intensity": 1, "raman_active": false, "kinetic_energy": "O 75%, Mg 24%", "motion": "stretches Mg–O"}, {"frequency_cm-1": 481, "symmetry": "Bu (⊥ b)", "relative_intensity": 2, "raman_active": false, "kinetic_energy": "O 98%"}, {"frequency_cm-1": 554, "symmetry": "Bu (⊥ b)", "relative_intensity": 7, "raman_active": false, "kinetic_energy": "O 91%", "motion": "stretches Ir–O"}, {"frequency_cm-1": 561, "symmetry": "Au (∥ b)", "relative_intensity": 99, "raman_active": false, "kinetic_energy": "O 89%", "motion": "stretches Ir–O and Mg–O"}, {"frequency_cm-1": 562, "symmetry": "Ag", "relative_intensity": null, "raman_active": true, "kinetic_energy": "O 100%", "motion": "stretches Ir–O"}, {"frequency_cm-1": 574, "symmetry": "Bg", "relative_intensity": null, "raman_active": true, "kinetic_energy": "O 100%", "motion": "stretches Ir–O"}, {"frequency_cm-1": 575, "symmetry": "Au (∥ b)", "relative_intensity": 4, "raman_active": false, "kinetic_energy": "O 91%", "motion": "stretches Ir–O"}, {"frequency_cm-1": 575, "symmetry": "Bu (⊥ b)", "relative_intensity": 55, "raman_active": false, "kinetic_energy": "O 91%", "motion": "stretches Ir–O and Mg–O"}, {"frequency_cm-1": 576, "symmetry": "Ag", "relative_intensity": null, "raman_active": true, "kinetic_energy": "O 100%", "motion": "stretches Ir–O"}, {"frequency_cm-1": 586, "symmetry": "Bu (⊥ b)", "relative_intensity": 97, "raman_active": false, "kinetic_energy": "O 91%", "motion": "stretches Ir–O and Mg–O"}, {"frequency_cm-1": 609, "symmetry": "Au (∥ b)", "relative_intensity": 9, "raman_active": false, "kinetic_energy": "O 91%", "motion": "stretches Ir–O"}, {"frequency_cm-1": 628, "symmetry": "Bg", "relative_intensity": null, "raman_active": true, "kinetic_energy": "O 100%", "motion": "stretches Ir–O"}, {"frequency_cm-1": 643, "symmetry": "Bg", "relative_intensity": null, "raman_active": true, "kinetic_energy": "O 100%", "motion": "stretches Ir–O and Mg–O"}, {"frequency_cm-1": 676, "symmetry": "Ag", "relative_intensity": null, "raman_active": true, "kinetic_energy": "O 100%", "motion": "stretches Ir–O"}]}, "ground_state": {"method": "r²SCAN", "program": "dft", "energy_above_hull_meV_per_atom": 13, "magnetic_order": "ferrimagnetic", "kind_of_order_is_decided_in_this_method": false}, "notes_on_the_results": {"notes": ["Those differ slightly, which adds to the error of any difference between the runs, and can by itself fail a check.", "In r²SCAN the gap is under 0.3 eV, so the crystal was relaxed again in PBEsol+U, with a U of 2.5 eV on Ir. These results are for that crystal, and the structure that is given is the one from which it began. The new cell is 1.1% smaller, and its gap on the k-mesh is 0.37 eV.", "The second strongest line, at 561 cm⁻¹, is 99% as strong as the strongest, so a small error could make them change places.", "The Born charges, as means over directions and each element's atoms, are 4.16 for Gd, 2.51 for Mg, 3.18 for Ir and −2.33 for O. A line's dipole needn't follow from the mean Born charges, since their principal values run from 1.50 to 4.24 for Ir and from −3.58 to −1.67 for O.", "Spin–orbit coupling may invert the bands, and these values, which leave it out, could then be far off.", "The remaining notes are on the crystal's structure and ground state.", "The magnetic order is undecided, since the lowest states are too close to rank with confidence.", "The gap depends on the order: in r²SCAN and on the same k-points, another state, with opposed spins and no net moment, has a gap that is 0.19 eV wider.", "Without a U, the gap in r²SCAN of a compound with moments on an open d shell can be several times too narrow."]}, "run_times": {"this_property": ["PBEsol+U single point, 9 runs (20 atoms, spin-polarised): from 11 s (24 k-points, light settings) to 19 s (36 k-points) on 4 vCPUs (AMD EPYC), summing to 2.1 min.", "PBEsol+U single point, 2 runs (20 atoms, spin-polarised): 18 s (192 k-points) and 21 s (168 k-points) on 16 vCPUs (AMD EPYC).", "PBEsol+U search for the lowest filling of the orbitals, 2 runs (20 atoms, 12 k-points, spin-polarised, light settings): 12 s to 2.1 min each on 4 vCPUs (AMD EPYC).", "PBEsol+U single point (20 atoms, 36 k-points, spin-polarised): 29 s on 4 vCPUs (AMD EPYC).", "PBEsol+U relaxation (20 atoms, 72 k-points, spin-polarised, 6 steps): 28 s on 16 vCPUs (AMD EPYC).", "PBEsol+U single point with band energies, 3 runs (20 atoms, 168 k-points, spin-polarised): from 23 s (bands at 55 k-points) to 32 s (bands at 168 k-points) on 16 vCPUs (AMD EPYC), summing to 81 s.", "PBEsol+U DFPT Γ-point phonons, permittivity and Born charges with their ground state (20 atoms, 168 k-points, further k-points of its own for the field's response, spin-polarised): 7.2 min on 16 vCPUs (AMD EPYC).", "Together these used 2.9 vCPU-hours."]}}